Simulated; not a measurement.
{"formula": "Bi2MoO6", "space_group": "Pca2_1", "property": "Pockels effect", "method": {"name": "r²SCAN perturbation theory for χ⁽²⁾, the Raman tensors, the Born charges and the vibrations at Γ, in a clamped cell at 0 K and at low optical frequency", "program": "The DFT code, with our own scripts for combining those by Veithen, Gonze and Ghosez's formula", "known_error": "In our tests on ten bulk crystals with gaps over 1.5 eV in r²SCAN, a main entry was typically 16% from the measured one and 0.6 to 1.3 times it, but three or four times off against films of AlN and GaN, and other entries were rougher."}, "notes": ["r is in Voigt's notation, with x, y and z along a, b and c. Symmetry gives the entries that aren't listed, and all change sign in the inverted crystal.", "Each largest value is over all polarisations of the light and directions of the field. The field's sense, which isn't given, is the one that makes r positive, and its parts' signs follow that.", "A field E changes the refractive index n by −n³rE/2.", "A direction in square brackets is a lattice vector's.", "Where a cation has a lone pair, as Pb, Bi and Sn can, r²SCAN can greatly overstate the polar distortion, as it did in PbTiO₃ and Sn₂P₂S₆.", "The tests that give the known error had no compound of Bi.", "The values leave out spin–orbit coupling."], "caution": "The crystal's structure or ground state is in some doubt; see the notes after the results.", "structure": {"cell": {"a": 5.54, "b": 16.318, "c": 5.551}, "sites": [["Bi", "4a", 0.0256, 0.0772, 0.0126], ["Bi", "4a", 0.0234, 0.5771, 0.5], ["Mo", "4a", 0.0073, 0.7496, 0.9806], ["O", "4a", 0.0723, 0.6431, 0.8836], ["O", "4a", 0.0816, 0.1445, 0.4004], ["O", "4a", 0.1973, 0.272, 0.7145], ["O", "4a", 0.2228, 0.7713, 0.6375], ["O", "4a", 0.2352, -0.0003, 0.7257], ["O", "4a", 0.2356, 0.4997, 0.211]], "relaxed_in": "r²SCAN", "starting_structure": "a measured one from the Crystallography Open Database"}, "values": {"largest_r_pm_per_V": 11.1, "largest_n3r_pm_per_V": 153, "largest_n3r_over_the_permittivity_along_the_field_pm_per_V": 4.45, "of_the_largest_r": {"light_polarised": "along [101]", "field": "along [101]", "electrons_part_pm_per_V": 1.04, "ions_part_pm_per_V": 10.1, "clamped_permittivity_along_the_field": 35.1, "vibrations_that_give_most": [{"frequency_cm-1": 67, "part_pm_per_V": 2.21, "kinetic_energy": "47% on Bi, 32% on Mo and 21% on O"}, {"frequency_cm-1": 277, "part_pm_per_V": 1.19, "kinetic_energy": "92% on O"}, {"frequency_cm-1": 229, "part_pm_per_V": 1.12, "kinetic_energy": "91% on O"}]}, "of_the_largest_n3r_over_the_permittivity": {"light_polarised": "at θ = 51° from z and φ = 0° from x", "field": "at θ = 34° from z and φ = 0° from x", "refractive_index": 2.398, "r_pm_per_V": 10.9, "electrons_part_pm_per_V": 1.0, "ions_part_pm_per_V": 9.89, "clamped_permittivity_along_the_field": 33.8, "vibrations_that_give_most": [{"frequency_cm-1": 67, "part_pm_per_V": 1.68, "kinetic_energy": "47% on Bi, 32% on Mo and 21% on O"}, {"frequency_cm-1": 277, "part_pm_per_V": 1.59, "kinetic_energy": "92% on O"}]}, "r_pm_per_V": {"r13": 8.36, "r51": 7.93, "r33": 7.25, "r42": 6.09, "r23": 4.41}, "electrons_parts_pm_per_V": {"r13": 0.63, "r51": 0.67, "r33": 0.97, "r42": 0.67, "r23": 0.62}, "ions_parts_pm_per_V": {"r13": 7.72, "r51": 7.26, "r33": 6.28, "r42": 5.41, "r23": 3.78}, "refractive_indices_for_light_polarised": {"along a": 2.426, "along b": 2.454, "along c": 2.358}}, "ground_state": {"method": "r²SCAN", "program": "dft", "energy_above_hull_meV_per_atom": 0, "magnetic_order": "none"}, "notes_on_the_results": {"notes": ["The electrons' response keeps r²SCAN's own gap, which is about 2.4 eV on its k-mesh, though a mesh can miss the band edges. The cell is clamped, as above its acoustic resonances, so the part that a piezoelectric strain adds is left out.", "The product n³r is largest for about the same light and field as r.", "The remaining notes are on the crystal's structure and ground state.", "Only estimates put some other structures of this formula higher, so one may still be lower. They rest partly on a stored DFT result in the DFT code's r²SCAN+rVV10, shifted by a fit to the scale of the DFT code's r²SCAN, and partly on a structure that a learned potential relaxed, and DFT didn't.", "Without spin–orbit coupling, a wide gap in r²SCAN of an oxide of Bi is typically within about 10% of the measured edge of absorption."]}, "run_times": {"this_property": ["r²SCAN DFPT Raman tensors and χ⁽²⁾ with their ground state (36 atoms, 32 k-points, further k-points of its own for the field's response): 14 min on 16 vCPUs (AMD EPYC).", "r²SCAN DFPT Γ-point phonons, permittivity and Born charges with their ground state (36 atoms, 32 k-points, further k-points of its own for the field's response): 6.4 min on 16 vCPUs (AMD EPYC).", "Together these used 5.5 vCPU-hours."]}}